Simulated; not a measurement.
{"formula": "Sc2TeO6", "space_group": "P4_2/mnm", "property": "point defect", "of": {"defect": "Sc vacancy"}, "method": {"name": "r²SCAN supercell at one k-point, searched from several starting structures in PBEsol, corrected for its size, and set against HSE06's band edges", "program": "VASP 6.6.1, with our DFT code for the band edges and the permittivity, and pydefect 0.10.1 for the correction", "known_error": "This sort of defect wasn't checked systematically, but donors' levels deeper than 0.1 eV were 0.4 eV from measured ones on average, and anion vacancies' 0.6 eV, and localised holes were up to 0.8 eV too deep; formation energies were 0.5 eV off for Schottky and Frenkel pairs, nearly all in halides, and a like calculation of neutral oxygen vacancies was 0.8 eV off."}, "notes": ["Charges from +3 to −3 were calculated, in a supercell of 72 atoms whose images lie 9.5 Å apart. There, at one mean-value k-point, away from Γ, VASP relaxed 40 defect structures with PBEsol, and then, with r²SCAN, the best at each charge that the defect held. A relaxation stops, often at its first step in the second functional, once it is predicted to gain under 4 meV more in the first or 8 meV in the second, and that gain is counted. One that runs out of steps may have up to 50 meV left. The size correction (after Kumagai and Oba) uses a static permittivity of 14.7 to 15.6 by axis.", "The remaining notes are on the crystal's structure and ground state.", "The gap in r²SCAN is typically 20 to 30% too narrow, by our tests."], "caution": "Some of these results are doubtful; see the notes after them.", "values": {"host_band_gap_eV": 4.35, "stable_charges": [3, 1, -2, -3], "further_charges_may_be_stable": true, "transition_levels": [{"charges": "+3/+1", "above_valence_band_eV": 0.1, "below_conduction_band_eV": 4.25}, {"charges": "+1/-2", "above_valence_band_eV": 1.05, "below_conduction_band_eV": 3.3}, {"charges": "-2/-3", "above_valence_band_eV": 1.43, "below_conduction_band_eV": 2.91, "kind": "hole localised at the defect"}], "formation_energy_with_fermi_level_at_valence_band_top_eV": {"+3": 5.3, "+1": 5.5, "0": 6.62, "-1": 7.96, "-2": 8.64, "-3": 10.07}, "formation_energy_with_fermi_level_in_mid_gap_eV": 3.55, "growth_for_these_energies": {"favours_the_defect": "most", "chemical_potentials_from_elements_at_0_K_eV": {"Sc": -8.29}, "in_equilibrium_with": ["O₂ gas at 1000 K and 1 bar", "solid Sc₂Te₅O₁₃ from the Materials Project"]}, "opposite_growth": {"chemical_potentials_from_elements_at_0_K_eV": {"Sc": -7.73}, "in_equilibrium_with": ["solid Sc₆TeO₁₂ (structure by analogy)", "solid Sc₂Te₅O₁₃ from the Materials Project"], "adds_to_formation_energy_eV": 0.56}, "unpaired_electrons": {"+3": 0, "+1": 0, "-2": 1, "-3": 0}, "capture_of_a_carrier": {"charge_before": -2, "captures": "electron", "zero_phonon_line_eV": 2.91, "relaxation_energy_eV": 1.24, "mean_phonon_energy_meV": 60, "huang_rhys_factor": 20.6, "classical_barrier_to_nonradiative_capture_eV": 0.57, "emission_peak_if_radiative_eV": 1.68, "emission_width_at_300_K_eV": 0.71}}, "structure": {"cell": {"a": 4.739, "c": 9.46}, "sites": [["Sc", "4e", 0, 0, 0.3351], ["Te", "2a", 0, 0, 0], ["O", "4f", 0.2889, 0.2889, 0], ["O", "8j", 0.3117, 0.3117, 0.3463]], "relaxed_in": "r²SCAN", "starting_structure": "a calculated one from the Alexandria database"}, "ground_state": {"method": "r²SCAN", "program": "our DFT code", "energy_above_hull_meV_per_atom": 11, "magnetic_order": "none"}, "notes_on_the_results": {"notes": ["Aligned by the mean electrostatic potential, HSE06's valence-band top lies 0.79 eV below r²SCAN's, and its conduction-band bottom 0.48 eV above r²SCAN's, whose gap is 3.08 eV with the supercell's settings. These values leave out spin–orbit coupling, which hardly changes the ground state's gap. Unless it is said below, a deep level stays put while those edges move, so its depth changes by that edge's shift.", "The level (+3/+1) is where those two charges cross, but the charge +2 may be stable between them, since its electron might trap itself in so polar a crystal, and no distortion that would trap it was calculated. The charge of +1 may not be stable at all, since the state at a charge of +2 may lie lower. The level (+1/−2) takes more than one electron at once (negative U), and there the charge 0 lies 0.08 eV higher and −1 lies 0.37 eV higher. At the level (−2/−3) the hole is localised on a single O (one with 1 Sc and 1 Te neighbours). Its energy is taken from the orbital that it empties, in the distorted cell with that orbital filled, since r²SCAN would spread it out, and moves with the valence-band top from r²SCAN to HSE06.", "At a charge of −3, its 6 nearest O (at first 2.09 to 2.13 Å away) move about 0.1 Å outwards. At a charge of +1, one O atom nearby moves 2.1 Å, into the empty site, and then has 2 O at 1.45 to 1.50 Å. At a charge of +3, one O atom nearby moves 2.6 Å, into the empty site, and then has 2 O at 1.32 to 1.37 Å. At a charge of −2 the defect has the localised hole. 77% of its orbital is on one O. The O's bond to Te, of 1.84 Å, lengthens by 0.11 Å, and its bond to Sc, of 1.98 Å, lengthens by 0.20 Å.", "At a charge of −1 it or the atoms near it can rearrange, but the best such structure that was found misses being stable by 0.37 eV where it comes nearest: its 6 nearest O (at first 2.09 to 2.13 Å away) move by up to 0.2 Å outwards and 0.3 Å inwards, and two O have formed a bond of 1.45 Å.", "At a charge of −2 the defect can capture an electron from the conduction-band bottom, which frees 2.91 eV. The atoms then move, by 1.8 amu^½ Å in mass-weighted distance, and give 1.24 eV to phonons, so the emission peaks at 1.68 eV. Of that relaxation, 0.39 eV is the correction for the cell's size, mostly for the ions' polarisation beyond it. The motion and its forces are only those within the cell. By the forces that set off that motion, the phonons' mean energy is 60 meV, and so the Huang–Rhys factor is 21. That makes the band 0.64 eV wide at half its height in the cold, and 0.71 eV at 300 K. The two states' parabolas cross 0.57 eV up, which is the classical barrier to capture without light. Any error in HSE06's gap passes into these energies. Stiff modes rule the phonons' mean energy, so the Huang–Rhys factor is a lower bound. The electron is taken from its band's edge, though by this method it first traps itself in this crystal, by 0.73 eV, which would lower the zero-phonon line by as much. In our tests in GaN, this method's emission peaks were 0.15 to 0.9 eV too low.", "At a charge of −1 at least one starting structure didn't settle, or rearranged the whole cell, and is left out. At a charge of −1 or above, the vacancy's holes can bond the anions around it in many ways. So further starting structures brought those anions together, or moved one towards the empty site. The most promising new structures, if any, were also relaxed in r²SCAN, and count where it finds them clearly lower. A still lower one isn't ruled out.", "These further numbers aren't settled. A state at a charge of +2 isn't counted, since this method can't put a further, loosely held hole on the same footing as the trapped first one. If it is counted, then by r²SCAN's own states, at +3, +2, +1, 0, −1, −2 and −3, without the trapped one, the metastable (+3/+2) lies 0.41 eV above the valence-band top. A carrier in a wide orbital is counted from its band edge there, and moves with it from r²SCAN to HSE06. The energy of so spread a hole depends on the cell. At its one k-point, the perfect crystal's highest filled level lies 0.13 eV below the valence-band top.", "With the Fermi level at the valence-band top, Te on Sc's site and a distant vacancy of Te together cost 3.3 eV less, so there this vacancy may turn into such a pair. By this method a hole also traps itself in the perfect crystal, by 0.31 eV, so no more than the rest of its depth binds it to the defect.", "O₂ is taken as no richer than at 1000 K and 1 bar, and all else is at 0 K. With the Fermi level less than 0.99 eV below the conduction-band bottom its energy is below zero, so it would form until it had pushed the Fermi level back.", "The size correction reaches 1.7 eV, so the energy at a charge of −3 is less sure. The level (+3/+1) lies inside r²SCAN's own valence band, and would leave the gap if it moved with that edge to HSE06's. The level (+3/+1) lies so near the valence-band top that the charge +3 may not be stable. By this method, the last hole at a charge of +3 is bound hardly more deeply, if at all, than one that traps itself in the perfect crystal, which gains 0.31 eV with its self-interaction avoided. So it may belong or pass to the host, and that charge may not be stable. Only the nearest neighbours are listed, so longer bonds may be left out. HSE06 often makes so wide a gap too narrow, by a few tenths of an eV or, in the widest, by over 2 eV, so levels may lie further from one edge or both than is given, and one just inside the true gap may be missed. The edges' error also passes into the formation energies of charged states, and of those with a shallow or localised carrier.", "The remaining notes are on the crystal's structure and ground state.", "The crystal lies 11 meV per atom above another structure of this formula, one from the Materials Project in space group P321."]}, "run_times": {"this_property": ["Our DFT code, r²SCAN single point (18 atoms, 75 k-points): 12 s on 4 vCPUs (Intel Xeon).", "Our DFT code, HSE06 single point with band energies (18 atoms, 32 k-points, bands at 1 k-point): 21 s on 16 vCPUs (AMD EPYC).", "Our DFT code, r²SCAN single point with band energies (18 atoms, 108 k-points, bands at 4 k-points): 21 s on 4 vCPUs (Intel Xeon).", "Our DFT code, r²SCAN DFPT Γ-point phonons, permittivity and Born charges with their ground state (18 atoms, 75 k-points, further k-points of its own for the field's response): 21 s on 16 vCPUs (AMD EPYC).", "pydefect, finite-size charge corrections, 54 runs: 1 to 4 s each on 4 vCPUs, summing to 2.3 min.", "Its runs, timed or not, include those on the perfect crystal, and any on an element, but not those behind its hull of competing phases."]}}